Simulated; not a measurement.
{"formula": "Zr3Al", "space_group": "P6_3/mmc", "property": "plasma frequency and Fermi velocity", "method": {"name": "r²SCAN", "program": "The DFT code and BoltzTraP2 26.3.1", "known_error": "In our tests on 28 metals, its plasma frequencies missed the measured ones by 13% in the median and were mostly too high, most of all in the magnets Fe and FeSn, at 1.7 and 2.6 times the measured."}, "notes": ["BoltzTraP2 interpolated the bands from 672 irreducible k-points. The sums over the Fermi surface are at 300 K, without spin–orbit coupling. The plasma frequency is Drude's, unscreened. All electrons are taken to have one mean free path λ, which isn't calculated. Correlations that make electrons heavier are left out."], "values": {"plasma_frequency_eV": 2.56, "rms_fermi_velocity_1e5_m_per_s": 2.83, "resistivity_times_mean_free_path_1e-16_ohm_m2": 26.1, "lowest_plasma_frequency_eV": 2.09, "highest_plasma_frequency_eV": 3.3, "resistivity_times_mean_free_path_along_best_axis_1e-16_ohm_m2": 19.7, "resistivity_times_mean_free_path_along_worst_axis_1e-16_ohm_m2": 31.1}, "structure": {"cell": {"a": 6.204, "c": 5.061}, "sites": [["Zr", "6h", 0.8279, 0.6558, 0.25], ["Al", "2c", "1/3", "2/3", 0.25]], "relaxed_in": "r²SCAN", "starting_structure": "a calculated one from the Open Quantum Materials Database"}, "ground_state": {"method": "r²SCAN", "program": "dft", "energy_above_hull_meV_per_atom": 9, "magnetic_order": "none"}, "notes_on_the_results": {"notes": ["The plasma frequency is 2.09 eV in the ab plane and 3.30 along c, with a root mean square of 2.56. On their own k-mesh, these sums have 0.66 states per eV and atom at the Fermi level.", "The resistivity times λ is 31.1 × 10⁻¹⁶ Ω m² in the ab plane and 19.7 along c, with a harmonic mean of 26.1.", "The remaining notes are on the crystal's structure and ground state.", "The crystal lies 9 meV per atom above another structure of this formula, one from the Materials Project in space group Pm-3m."]}, "run_times": {"this_property": ["r²SCAN single point with band energies, 2 runs (8 atoms, 392 k-points): 18 s (bands at 50 k-points) and 21 s (bands at 112 k-points) on 4 vCPUs.", "r²SCAN single point with band energies, 5 runs (8 atoms, 392 k-points): from 9 s (bands at 320 k-points) to 14 s (bands at 672 k-points) on 16 vCPUs (AMD EPYC), summing to 57 s.", "BoltzTraP2, band interpolation and Boltzmann transport, 4 runs (8 atoms): from 3 s (7 bands, 112 irreducible k-points) to 9 s (8 bands, 672 irreducible k-points) on 4 vCPUs (AMD EPYC), summing to 20 s.", "Together these used 19 vCPU-minutes."]}}